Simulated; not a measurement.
{"formula": "CaRu4Sn6", "space_group": "I-42m", "property": "electric field gradients and quadrupole couplings", "method": {"name": "r²SCAN", "program": "dft", "known_error": "In our tests on 74 crystals, 83 quadrupole couplings of various elements lay typically 10% from the measured ones, and within 25% four times in five, though small ones can be far off."}, "notes": ["The gradients are for atoms at rest. Vzz is the tensor's principal value of largest size. A coupling is the size of eQVzz/h, for the isotope's tabulated quadrupole moment Q (Stone, IAEA, INDC(NDS)-0833, 2021). A site's number counts its element's sites in the structure's order.", "Spin–orbit coupling is left out, which can move the gradients at and beside Sn. In our tests it moved some heavy elements' by next to nothing, and Bi's in Bi₂Se₃ by over half."], "caution": "Some of these results are doubtful; see the notes after them.", "structure": {"cell": {"a": 6.886, "c": 9.845}, "sites": [["Ca", "2a", 0, 0, 0], ["Ru", "8i", 0.1665, 0.1665, 0.4189], ["Sn", "4c", 0, 0.5, 0], ["Sn", "8i", 0.1788, 0.1788, 0.7076]], "relaxed_in": "r²SCAN", "starting_structure": "a calculated one from the Open Quantum Materials Database"}, "values": {"sites": {"Ca": {"Vzz_1e21_V_per_m2": 3.4, "asymmetry": 0.0, "Vzz_axis": "along c", "isotope": "43Ca", "quadrupole_coupling_size_MHz": 3.35, "highest_NQR_line_MHz": 0.718}, "Ru": {"Vzz_1e21_V_per_m2": 5.77, "asymmetry": 0.38, "isotope": "101Ru", "quadrupole_coupling_size_MHz": 64.1, "highest_NQR_line_MHz": 18.7}, "Sn1": {"Vzz_1e21_V_per_m2": 20.0, "asymmetry": 0.95}, "Sn2": {"Vzz_1e21_V_per_m2": -28.5, "asymmetry": 0.25}}}, "ground_state": {"method": "r²SCAN", "program": "dft", "energy_above_hull_meV_per_atom": 0, "magnetic_order": "none"}, "notes_on_the_results": {"notes": ["At Ru, Sn1 and Sn2, a coarser mesh of k-points may change the gradient by up to a quarter, or by 0.04 × 10²¹ V/m² where it is small.", "Where the asymmetry is near 1, Vzz's sign and axis say little."]}, "run_times": {"this_property": ["r²SCAN single point with electric field gradients (11 atoms, 800 k-points): 18 s on 16 vCPUs (AMD EPYC).", "r²SCAN single point with electric field gradients (11 atoms, 7×7×7 k-mesh): 27 s on 4 vCPUs (AMD EPYC).", "Together these used 6.6 vCPU-minutes."]}}